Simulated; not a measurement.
{"formula": "MgTa2O6", "space_group": "P4_2/mnm", "property": "dielectric response", "method": {"name": "r²SCAN perturbation theory, at 0 K", "program": "dft", "known_error": "In our tests against measurements, in r²SCAN, electronic permittivities under 5, in transition metals' compounds, were typically 10% off (4 crystals), and static ones from 20 to 40 were 16% off (20, mostly measured at room temperature)."}, "notes": ["The indices and the reflectance, at normal incidence, hold well below the gap and above the vibrations, and the polarisability is by Clausius and Mossotti's relation. A single permittivity is a mean over directions, and the single index and the reflectance follow from the mean electronic permittivity. The principal indices are listed lowest first, and the birefringence is their spread.", "Tensors have x along a and y in the plane of a and b, and a Born tensor is that of the atom at its site's listed position, with a row for each direction of the field. An element's sites are numbered in the structure's order.", "The listed frequencies are harmonic, at Γ and transverse, with each degenerate set given once. Stability away from Γ wasn't calculated.", "The values leave out spin–orbit coupling.", "The remaining notes are on the crystal's structure and ground state.", "A real form can lie above another if it is made at high pressure or temperature. DFT can also misrank two forms, as r²SCAN puts rutile above anatase, and hcp Co above bcc.", "In a wide-gap oxide of Ti, V, Nb, Ta, Mo or W, the gap in r²SCAN is typically 0 to 15% below the measured edge of absorption, by our tests."], "values": {"static_permittivity": 31.4, "electronic_permittivity": 4.69, "ionic_permittivity": 26.7, "refractive_index": 2.16, "principal_refractive_indices": [2.132, 2.132, 2.229], "birefringence": 0.098, "reflectance_below_the_gap": 0.135, "electronic_polarisability_Å3_per_formula_unit": 13.5, "static_permittivity_tensor": [[30.9, 0, 0], [0, 30.9, 0], [0, 0, 32.3]], "electronic_permittivity_tensor": [[4.54, 0, 0], [0, 4.54, 0], [0, 0, 4.97]], "born_charges_e": [{"site": "Mg", "mean": 2.36, "tensor": [[2.3, 0.24, 0], [0.24, 2.3, 0], [0, 0, 2.48]]}, {"site": "Ta", "mean": 7.12, "tensor": [[6.82, 0.75, 0], [0.75, 6.82, 0], [0, 0, 7.72]]}, {"site": "O1", "mean": -2.59, "tensor": [[-1.84, -0.56, 0], [-0.56, -1.84, 0], [0, 0, -4.09]]}, {"site": "O2", "mean": -2.85, "tensor": [[-3.06, -1.71, 0.94], [-1.71, -3.06, 0.94], [0.82, 0.82, -2.44]]}], "infrared_active_frequencies_cm-1": [151, 214, 277, 277, 304, 323, 374, 444, 521, 559, 572, 866], "permittivity_that_each_adds": [0.0, 13.4, 0.83, 8.56, 0.3, 0.48, 0.37, 0.21, 2.07, 0.15, 0.24, 0.02], "other_optical_frequencies_cm-1": [25, 129, 138, 177, 206, 213, 222, 246, 248, 330, 366, 408, 419, 436, 438, 441, 473, 536, 565, 624, 638, 698, 699, 733, 891], "highest_polar_longitudinal_frequency_cm-1": 884}, "measured": ["The measured static permittivity is 30.5, by microwave dielectric measurement, on a sintered ceramic (quoted by Cheng et al., Journal of Electroceramics, 2007).", "The measured refractive index is 2.18, for light polarised along c, in white light, by focusing through a polarising microscope, on a single crystal (Higuchi et al., Journal of the Ceramic Society of Japan, 1993).", "The measured refractive index is 2.07, for light polarised in the basal plane, in white light, by focusing through a polarising microscope, on a single crystal (Higuchi et al., Journal of the Ceramic Society of Japan, 1993).", "A static permittivity can change greatly with temperature where a phonon is soft.", "An index that is measured with visible or near-infrared light lies above its long-wavelength limit, and the more so the nearer the light is to the gap.", "Measured: static permittivity 28 (ceramic, 298 K).", "Measured: static permittivity 28 (powder, microwave dielectric measurement)."], "structure": {"cell": {"a": 4.724, "c": 9.191}, "sites": [["Mg", "2a", 0, 0, 0], ["Ta", "4e", 0, 0, 0.3322], ["O", "4f", 0.3106, 0.3106, 0], ["O", "8j", 0.2977, 0.2977, 0.3244]], "relaxed_in": "r²SCAN", "starting_structure": "a measured one from the Crystallography Open Database"}, "ground_state": {"method": "r²SCAN", "program": "dft", "energy_above_hull_meV_per_atom": 6, "magnetic_order": "none"}, "notes_on_the_results": {"notes": ["Of the 26.7 that the ions add to the mean permittivity, 13.4 comes from the vibration at 214 cm⁻¹ (kinetic energy 74% O and 23% Ta) and 8.56 from that at 277 cm⁻¹ (79% O and 21% Ta). The polar vibrations' mean frequency, weighted by what each adds and taken over inverse squares, is 247 cm⁻¹.", "The lowest optical vibration's kinetic energy is 100% Ta, and the highest one's 99% O.", "The structure's symmetry forbids piezoelectricity.", "The remaining notes are on the crystal's structure and ground state.", "The crystal lies 6 meV per atom above another structure of this formula, one built by analogy with a form of CdTa₂O₆, in space group Pbcn."]}, "run_times": {"this_property": ["r²SCAN DFPT Γ-point phonons, permittivity and Born charges with their ground state (18 atoms, 75 k-points, 144-point k-mesh for the field's response in a reduced basis): 1.7 min on 16 vCPUs (AMD EPYC)."]}}